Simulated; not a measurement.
{"formula": "Sr2Pd3AgSb4", "space_group": "P-4m2", "property": "orbital make-up of the electronic states", "method": {"name": "r²SCAN, with Löwdin's projections of the states", "program": "our DFT code", "known_error": "In our tests on 61 crystals, our DFT code and VASP agreed within 0.05 eV on a centre and 1 point on a share nine times in ten, but another choice of orbitals often changes a share by 10 to 60% of itself, and typically moves a centre by 0.1 eV, or by 0.3 for an early metal's d and 0.7 for a metal's p."}, "notes": ["Our DFT code projects the states on free atoms' orbitals, made orthogonal by Löwdin's method, and our own script averages over energy, so counts and shares are approximate.", "A shell's centre is the mean energy of the middle 80% of its filled states, over all its element's atoms, and its marks are the means around their 10% and 90% points. Its count includes its share of the bonds, so a formally empty shell has one too.", "Energies are from the Fermi level, and states are counted down to −12 eV, or −17 for Sb 5s and Sb 5p. A shell may have gaps between its marks, so its centre is a mean and needn't be a level. Weight in a distant band can pull a mark far out, and the centre too.", "Densities of states are of both spins, and are converged to about 5%, except beside narrow peaks and in dips. Those at the Fermi level are averaged over about 0.1 eV, so beside a steep edge they take in its tail.", "The rest of the states lies in shells that aren't named, such as most elements' outer s, or in no orbital, as between the atoms. Most metals' empty p shells aren't projected on, so their neighbours' counts and shares take in part of that weight.", "The empty d shell of Sr is projected on for the shares, and not for the counts.", "The d shell of Sr is wide enough to take in part of the neighbours' states, so its weight at the Fermi level can be too high.", "These states are calculated without spin–orbit coupling, which would split Sb 5p."], "structure": {"cell": {"a": 4.679, "c": 10.965}, "sites": [["Sr", "2g", 0, 0.5, 0.245], ["Pd", "1a", 0, 0, 0], ["Pd", "2g", 0, 0.5, 0.6236], ["Ag", "1b", 0.5, 0.5, 0], ["Sb", "1c", 0.5, 0.5, 0.5], ["Sb", "1d", 0, 0, 0.5], ["Sb", "2g", 0, 0.5, 0.8645]], "relaxed_in": "r²SCAN", "starting_structure": "a calculated one from the Alexandria database"}, "values": {"filled_shells": {"Pd 4d": {"electrons_per_atom": 9.4, "centre_eV": -3.25, "lower_mark_eV": -4.8, "upper_mark_eV": -1.6}, "Ag 4d": {"electrons_per_atom": 9.8, "centre_eV": -5.16, "lower_mark_eV": -5.6, "upper_mark_eV": -3.7}, "Sb 5s": {"electrons_per_atom": 1.7, "centre_eV": -9.54, "lower_mark_eV": -11.1, "upper_mark_eV": -3.4}, "Sb 5p": {"electrons_per_atom": 3.8, "centre_eV": -3.14, "lower_mark_eV": -5.6, "upper_mark_eV": -0.6}}, "states_at_the_fermi_level_per_eV_per_atom": 0.38, "mean_states_per_eV_per_atom_in_ranges_from_the_fermi_level": {"−1.5 to 0 eV": 0.54, "−0.3 to 0 eV": 0.38, "0 to 0.3 eV": 0.34, "0 to 1.5 eV": 0.29}, "shares_at_the_fermi_level_percent": {"Sb 5p": 50, "Pd 4d": 22, "Sr 4d": 14, "Sb 5s": 5, "Ag 4d": 2, "the rest": 7}, "states_at_the_fermi_level_per_eV_per_atom_of_its_element": {"Sr 4d": 0.25, "Pd 4d": 0.27, "Ag 4d": 0.083, "Sb 5s": 0.042, "Sb 5p": 0.47}}, "ground_state": {"method": "r²SCAN", "program": "our DFT code", "energy_above_hull_meV_per_atom": 13, "magnetic_order": "none"}, "notes_on_the_results": {"notes": ["Within 1.5 eV of the Fermi level the density of states, per eV and atom and averaged over about 0.1 eV, is highest (0.71) at the lower end of that range. Within 1.5 eV of the Fermi level it is lowest (0.13) at the upper end of that range."]}, "run_times": {"this_property": ["Our DFT code, r²SCAN single point with density of states, 2 runs (10 atoms, 256 k-points, 1,176-point k-mesh for the density of states): 43 to 45 s each on 16 vCPUs (AMD EPYC).", "Of these, the runs added for the analysis of the shells (methods run: r²SCAN) used 12 vCPU-minutes.", "Of these, the runs added for the analysis of the Fermi level (methods run: r²SCAN) used 11 vCPU-minutes.", "A calculation may also rest on runs that weren't added for it."]}}